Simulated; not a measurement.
{"formula": "U2Ti", "space_group": "P6/mmm", "property": "electron–phonon coupling and superconductivity", "method": {"name": "Harmonic phonons and their coupling to the electrons by linear response in PBEsol, with spin–orbit coupling, and then the isotropic Eliashberg equations, with an assumed μ* of 0.13, the conventional value (arXiv:cond-mat/9604124), which we take at the phonons' root mean square energy", "program": "dft", "known_error": "In our tests on 11 heavy superconductors it gave 0.4 to 3.4 times the measured transition temperatures, and typically 0.8 times, but no crystal in those tests has f electrons among its bands. None of those had U or a heavier element."}, "notes": ["The mesh of phonons stands for a supercell 17 Å wide. The electrons' smearing of 0.4 eV, with which the phonons were calculated, can hide a weak charge-density wave. For the sums over the Fermi surface, the phonons and their coupling were interpolated onto a much denser mesh.", "Our own script gets the gap at 0 K, which is Δ and not 2Δ, from the isotropic transition by Mitrović's fit, the coherence length from that gap, and the penetration depth from λ and the plasma energy, as means over directions for a crystal without defects.", "It's in PBEsol since we don't run r²SCAN's linear response with spin–orbit coupling.", "The remaining notes are on the crystal's structure and ground state.", "DFT can miss strong correlation in the 5f bands of uranium, so the real states at the Fermi level may be quite different."], "caution": "Some of these results are doubtful; see the notes after them.", "structure": {"cell": {"a": 4.749, "c": 2.784}, "sites": [["U", "2c", "1/3", "2/3", 0], ["Ti", "1b", 0, 0, 0.5]], "relaxed_in": "r²SCAN", "starting_structure": "a measured one from the Crystallography Open Database"}, "values": {"electron_phonon_coupling_lambda": 0.58, "lambda_by_the_element_that_moves": {"U": 0.49, "Ti": 0.09}, "three_lowest_branches_share_of_lambda_percent": 60, "most_strongly_coupled_share_of_the_zone_that_gives_half_of_lambda_percent": 22, "superconducting_temperature_K": 1.3, "superconducting_temperature_at_other_mu_star_K": {"0.10": 2.1, "0.16": 0.82}, "superconducting_temperature_anisotropic_K": 1.8, "superconducting_temperature_by_mcmillans_formula_K": 1.6, "superconducting_temperature_by_allen_and_dynes_formula_K": 1.7, "superconducting_gap_meV": 0.21, "gap_spread_percent": 110, "london_penetration_depth_nm": 74, "coherence_length_nm": 140, "sommerfeld_coefficient_with_phonon_enhancement_mJ_per_K2_per_mol_of_formula_units": 18, "states_of_both_spins_at_fermi_level_per_eV_per_atom": 1.58, "plasma_energy_eV": 3.3, "root_mean_square_fermi_speed_1e6_m_per_s": 0.22, "coupling_weighted_logarithmic_mean_phonon_energy_meV": 10, "coupling_weighted_root_mean_square_phonon_energy_meV": 15, "lambda_times_mean_square_phonon_energy_meV2": 130, "phonon_energy_below_which_half_of_lambda_lies_meV": 9.9, "highest_phonon_energy_meV": 36}, "ground_state": {"method": "r²SCAN", "program": "dft", "energy_above_hull_meV_per_atom": 0, "magnetic_order": "none"}, "notes_on_the_results": {"notes": ["A separate calculation in r²SCAN, without spin–orbit coupling, found an imaginary harmonic phonon, of 7.4i meV. So the crystal may distort, or its softest phonons may depend much on the method or the meshes, and these values may be well off.", "The values aren't for the structure given, but for the one to which it relaxes again in PBEsol without spin–orbit coupling, where its volume is 3.2% smaller.", "The density of states is averaged over much less than 0.1 eV, and a mean over that range differs from it.", "The anisotropic transition temperature is from equations that let the gap vary over the Fermi surface, and follow the density of states away from the Fermi level. At a quarter of that temperature, the middle 90% of the states at the Fermi level have gaps of 0.12 to 0.38 meV, a spread of 108% of their mean.", "With an eighth of the points on the mesh for the Fermi surface, λ comes out 2% lower, and the transition within 0.1 K. The full mesh's density of states is within 3% of the converged one. There were 2 runs, in which the phonons' mesh, the k-points and the Fermi surface's mesh stood for supercells of the following widths. At 14, 41 and 110 Å, the softest phonons depended much on their interpolation, and λ was 0.56. The run at 17, 33 and 116 Å gave this result.", "Spin fluctuations are left out, and if they are strong here they would lower the transition, or remove it. PBEsol treats the f electrons of U as ordinary band electrons, which is wrong where they are nearly localised. Their repulsion, which is left out, makes them heavier, and can break pairs or bind them without phonons, so the real heat capacity and transition may be quite different.", "The remaining notes are on the crystal's structure and ground state.", "Its volume ends 5% smaller than in the measured structure from which it began, which is beyond the usual error."]}, "run_times": {"this_property": ["PBEsol single point (3 atoms, 200 k-points): 3 s on 4 vCPUs (Intel Xeon).", "PBEsol relaxation, 2 runs (3 atoms): 10 s (832 k-points, 6 steps) and 36 s (4,704 k-points, 4 steps) on 4 vCPUs.", "PBEsol+SOC DFPT electron–phonon coupling with its ground state, Boltzmann resistivity and Eliashberg equations, 2 runs (3 atoms): 24 min (768 k-points, 96-point q-mesh, 32,928-point fine k- and q-mesh) and 30 min (1,215 k-points, 45-point q-mesh, 23,040-point fine k- and q-mesh) on 60 vCPUs (AMD EPYC).", "Together these used 54 vCPU-hours."]}}